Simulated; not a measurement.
{"formula": "Sr4Au", "space_group": "Pm-3m", "property": "Mössbauer parameters", "of": {"nucleus": "197Au"}, "method": {"name": "r²SCAN", "program": "dft", "known_error": "In our tests on ten salts, and no alloy, its splittings missed the measured ones by 0.4 mm/s on average, and by as much where they were small."}, "notes": ["The parameters are for atoms at rest. They are calculated with harder PAW data than usual. Velocities are for the γ ray of 77.3 keV.", "The line was fitted to shifts from −1.47 to +2.45 mm/s, so one outside that range may be further off.", "The values leave out spin–orbit coupling."], "values": {"sites": {"Au": {"isomer_shift_mm_per_s": null, "quadrupole_splitting_mm_per_s": 0}}}, "structure": {"cell": {"a": 6.208}, "sites": [["Sr", "1a", 0, 0, 0], ["Sr", "3c", 0, 0.5, 0.5], ["Au", "1b", 0.5, 0.5, 0.5]], "relaxed_in": "r²SCAN", "starting_structure": "a calculated one from the Alexandria database"}, "ground_state": {"method": "r²SCAN", "program": "dft", "energy_above_hull_meV_per_atom": 8, "magnetic_order": "none"}, "notes_on_the_results": {"notes": ["At Au the isomer shift comes out as +8.66 mm/s.", "By Löwdin's projections, Au's d orbitals hold 9.68 electrons. These counts move charge from anions to cations, so they compare only between sites with like neighbours, and to about 0.03 electron.", "The isomer shift is against a source in Pt, from the density at the nucleus by a straight line that is fitted to the measured shifts of 12 sites. It misses those by nearly a fifth of their range, so the shift isn't given as a value."]}, "run_times": {"this_property": ["r²SCAN single point with electric field gradients, 2 runs (5 atoms, 800 eV cutoff): 28 s (864 k-points) and 45 s (13×13×13 k-mesh) on 4 vCPUs (AMD EPYC).", "r²SCAN single point (5 atoms, 500 k-points): 8 s on 4 vCPUs (AMD EPYC).", "Together these used 5.4 vCPU-minutes."]}}